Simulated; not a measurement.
{"step": "Al(C2H5)2(EtCp)* → Al(C2H5)2* + (EtCp)*", "abbreviations": {"EtCp": "ethylcyclopentadienyl, C7H9"}, "face": "IrAl(110)", "about": "Part of a network of reactions for the thermal atomic layer deposition of IrAl on itself. The slab was cut from the crystal at rev-vdW-DF2's lattice (a = 3.006 Å), and is 6.5 Å thick, with its lowest 50% of atoms held and Al and Ir outermost. In rev-vdW-DF2 it had the lowest surface energy, by only 1 to 3%, of 8 endings of 5 low-index faces that aren't polar, each in its smallest cell, at chemical potentials midway between those of the film's equilibria with its two neighbouring solids. In rev-vdW-DF2's tests of this slab with Cl, CO and an adatom, a finer k-mesh than the energies' moved an energy of adsorption by up to 0.04 eV (2.2%), a wider cell (where the site was the same) by 0.02 eV (1.0%), and more held layers by 0.08 eV (4.1%), where the percentages are of those energies' mean size.", "method": "Plane-wave PAW DFT in our DFT code. rev-vdW-DF2 made the structures and vibrations, from starts that learned potentials proposed, and r²SCAN+rVV10, optB88-vdW and RPBE are single points on those structures. optB88-vdW is close kin to rev-vdW-DF2, so their agreement shows little, and RPBE has no dispersion, so it binds large fragments too weakly. A star marks what is adsorbed. Each fragment is alone in its cell on a clean face, where a film that grows is crowded and rough. Energies are electronic, with no zero-point energy unless they say so. The slab is Al56Ir56, with its lowest 56 atoms held, in a cell of 1.79 nm² by 25 Å, with a dipole correction. Its k-mesh is 2×2 shifted for structures and 2×2 shifted for energies, which are extrapolated from a Gaussian smearing of 0.2 eV. Each energy had a search for lower electronic states. rev-vdW-DF2's also tested for a magnet, and the other methods have spin only where it found one. Wavenumbers are with the slab held still, so by the reduced mass the stretch of a bond to one of its atoms is too low, by up to about half where that atom is much the lighter. Reactants and products are each at their lowest found, and apart, from runs that aren't among those timed here. Free molecules and solids were relaxed in rev-vdW-DF2 too, in cells and meshes of their own, and each method has one cutoff for them and the slab. Atoms count as bonded within 1.22 times the sum of their covalent radii plus 0.1 Å, and hollows of different stacking aren't told apart.", "search": "The learned potential PET-MAD began 32 scans, and refined the lowest, which it also tried at 24 other places. Another learned potential climbed from 32 copies of the lowest tops. DFT tried 2 of the lowest paths, and a lower one may exist. Moves between sites and conformers are taken to be faster than the step. One calculator jumped between all these structures, which is the likely cause of any warning on its trajectory's energy.", "known_errors": ["Against 15 barriers of small molecules on Ru, Rh, Ir and NiAl, derived from measurements (three are those of functionals that match molecular beams, one of them RPBE), the mean absolute error was 0.41 eV (46% of the mean size) in rev-vdW-DF2, 0.50 (55%) in r²SCAN+rVV10, 0.35 (39%) in optB88-vdW and 0.16 (18%) in RPBE. On average rev-vdW-DF2 put the 7 from the gas 0.56 eV (77%) too low, the 5 splittings on the surface 0.29 eV (31%) too low and the 3 recombinations 0.28 eV (22%) too high. In rev-vdW-DF2, 29 differences between them of over 0.2 eV (0.87 on average) were 58% off, and 86% had the right sign. So rev-vdW-DF2 missed our pass mark (0.2 eV and 25%, with differences under 50% off and 85% right in sign). RPBE met it. Trends between faces are barely tested. No measured case had a halogen, a precursor or a large ligand, or was on Mo or a silicide.", "In all 26 whole reactions that were checked against tabulated enthalpies (of metal halides, carbonyls and RuO₄), all four methods put the way from the gaseous precursor to the film too far uphill, by a mean 1.6 to 1.9 eV a molecule (47% to 57% of the mean size). Their spread doesn't show this error, and how it's shared among the steps is unknown.", "A random 162 steps were searched again on PET-MAD alone, about three times as hard and from another seed. In rev-vdW-DF2 its top was over 0.1 eV lower (about 14% of a typical barrier) in 24, and that much higher in 11. Only 10 of the lower ones were converged saddles that lead to the products, and those were at most 0.5 eV lower.", "As a test of the program alone, VASP made r²SCAN+rVV10 single points on the same structures for 1099 steps of smaller fragments without spin. Its barriers differed from our DFT code's by a mean 0.004 eV (0.6% of their mean size), and by at most 0.03."], "outcome": "The top is a saddle that was converged on DFT's forces, with a negative curvature along its mode. DFT relaxations from its two sides gave the structures before and after it. Those could stop at 0.05 eV/Å, so either may be a shelf and no true minimum.", "top_above_the_reactants_eV": {"r²SCAN+rVV10": 0.81, "optB88-vdW": 0.64, "RPBE": 0.67}, "top_above_the_free_molecule_eV": {"rev-vdW-DF2": -2.65, "r²SCAN+rVV10": -3.15, "optB88-vdW": -2.43, "RPBE": -0.28, "range": "2.87 eV, 135% of their mean size (0.72 eV without RPBE)", "signs": "agree"}, "reaction_energy_eV": {"rev-vdW-DF2": 0.12, "r²SCAN+rVV10": 0.24, "optB88-vdW": 0.06, "RPBE": -0.19, "range": "0.43 eV, 282% of their mean size (0.18 eV without RPBE)", "signs": "differ, but only by RPBE's"}, "rates": {"about": "By transition-state theory, at kT/h over the highest in free energy of the top and the two sides, with no tunnelling, diffusion or count of equivalent paths. Where two fragments meet, a constant is per site, and is to be multiplied by both coverages. The adsorbate's atoms vibrate harmonically on a rigid slab, with imaginary modes and those under 50 cm⁻¹ raised to that, which understates the entropy of what is loosely bound.", "°C": [200, 300, 400], "forward": {"rev-vdW-DF2_zero_point_change_to_the_top_eV": -0.02, "rev-vdW-DF2_prefactor_over_the_top_at_300_°C_per_s": "1.5e+13", "log10_rate_constant_per_s": {"rev-vdW-DF2": [5.9, 7.2, 8.2], "r²SCAN+rVV10": [4.7, 6.2, 7.3], "optB88-vdW": [6.5, 7.8, 8.6], "RPBE": [6.3, 7.5, 8.4], "range": [1.8, 1.6, 1.3], "range_without_RPBE": [1.8, 1.6, 1.3]}}, "backward": {"rev-vdW-DF2_zero_point_change_to_the_top_eV": 0.0, "rev-vdW-DF2_prefactor_over_the_top_at_300_°C_per_s": "7.6e+11", "log10_rate_constant_per_s": {"rev-vdW-DF2": [5.7, 6.8, 7.6], "r²SCAN+rVV10": [5.8, 6.8, 7.6], "optB88-vdW": [5.7, 6.8, 7.6], "RPBE": [2.8, 4.4, 5.5], "range": [3.0, 2.4, 2.1], "range_without_RPBE": [0.1, 0.0, 0.0]}}, "from_the_gas": {"about": "Of an ideal gas that is trapped at every collision, and then either leaves or takes this step, on 15 sites a nm².", "collisions_per_site_and_s_at_10_Pa": [6000.0, 5500.0, 5100.0], "log10_chance_per_collision": {"rev-vdW-DF2": [0.0, 0.0, 0.0], "r²SCAN+rVV10": [0.0, 0.0, 0.0], "optB88-vdW": [0.0, 0.0, 0.0], "RPBE": [-5.6, -6.1, -6.4], "range": [5.6, 6.1, 6.4], "range_without_RPBE": [0.0, 0.0, 0.0]}}}, "in_rev-vdW-DF2": {"apart": {"Al(C2H5)2(EtCp)*": "Al to 1 Al and 2 Ir; C to 1 Ir (×5); C to 1 Al", "Al(C2H5)2*": "Al to 2 Al and 2 Ir; C to 1 Ir", "(EtCp)*": "C to 1 Ir (×3)"}, "along_the_path": {"before": {"eV_against_the_top_on_the_structures_mesh": -0.36, "parting_Al1–C24_Å": 2.22, "bonded": "Al to 1 Al and 2 Ir; C to 1 Ir (×4); C to 1 Al; C to 1 Al and 1 Ir"}, "top": {"eV_against_the_top_on_the_structures_mesh": 0.0, "parting_Al1–C24_Å": 2.67, "bonded": "Al to 2 Al and 2 Ir; C to 1 Ir (×4)"}, "after": {"eV_against_the_top_on_the_structures_mesh": -0.08, "parting_Al1–C24_Å": 3.11, "bonded": "Al to 2 Al and 2 Ir; C to 1 Ir (×3); C to 1 Al and 1 Ir"}}, "at_the_top": {"bonds_to_the_slab_Å": {"Al1–Ir(s)": [2.43, 2.57], "Al1–Al(s)": [2.74, 3.08], "C9–Ir(s)": [2.25], "C23–Ir(s)": [2.32], "C28–Ir(s)": [2.22], "C30–Ir(s)": [2.25]}, "own_bonds_Å": {"Al1–C2": 1.98, "C2–C5": 1.54, "Al1–C9": 2.43, "C9–C12": 1.53, "C16–C20": 1.52, "C20–C23": 1.52, "C23–C24": 1.49, "C24–C26": 1.41, "C26–C28": 1.44, "C23–C30": 1.46, "C28–C30": 1.5}, "bader_charge_e": 0.43, "bader_charges_e": {"Al1": 2.02, "C2": -0.65, "C5": 0.03, "C9": -0.28, "C12": 0.01, "C16": 0.03, "C20": 0.07, "C23": -0.07, "C24": -0.31, "C26": -0.07, "C28": -0.12, "C30": -0.21}, "work_function_eV": {"clean": 5.18, "with_it": 4.38}, "d_band_centre_of_the_bonded_atoms_when_clean_eV": -1.7, "largest_move_of_a_slab_atom_Å": 0.27, "wavenumbers_cm-1": "176i 49 62 81 98 102 121 126 134 141 158 168 172 216 221 234 244 257 264 284 300 303 359 406 411 550 571 592 605 633 643 654 753 770 820 843 892 903 904 911 943 946 955 961 984 991 998 1035 1040 1049 1132 1166 1170 1174 1185 1217 1239 1267 1278 1320 1348 1362 1363 1372 1374 1390 1403 1409 1414 1430 1439 1447 1449 1456 2867 2877 2892 2908 2913 2922 2933 2944 2947 2952 2976 2978 2986 2988 3006 3011 3041 3047 3108", "structure_Å": "Al1 0.00 0.00 1.87; C2 0.83 -0.08 3.67; H3 1.52 -0.94 3.63; H4 0.09 -0.32 4.45; C5 1.63 1.18 4.05; H6 2.22 1.02 4.96; H7 0.96 2.04 4.25; H8 2.32 1.48 3.25; C9 -1.60 -1.80 2.19; H10 -1.66 -0.95 2.89; H11 -2.65 -2.13 2.16; C12 -0.76 -2.90 2.83; H13 0.33 -2.77 2.74; H14 -0.99 -2.98 3.91; H15 -0.98 -3.89 2.39; C16 -4.28 -0.03 3.39; H17 -5.15 -0.33 3.99; H18 -3.38 -0.29 3.96; H19 -4.30 -0.65 2.48; C20 -4.36 1.45 3.07; H21 -5.34 1.68 2.61; H22 -4.33 2.01 4.03; C23 -3.26 2.07 2.21; C24 -1.82 1.84 2.53; H25 -1.53 1.12 3.29; C26 -1.15 3.08 2.39; H27 -0.12 3.27 2.68; C28 -2.04 4.12 1.94; H29 -1.95 5.12 2.36; C30 -3.40 3.48 1.88; H31 -4.27 4.03 2.26; Al(s) -1.30 1.46 -0.05; Al(s) 1.21 -2.04 -0.09; Ir(s) 1.16 0.59 -0.19; Ir(s) -1.33 -1.21 0.03; Ir(s) -3.72 2.36 -0.05; Ir(s) -1.30 4.05 -0.15"}}, "notes": ["Whatever has over nine atoms other than H is in a wider cell than the rest. Each energy is taken against its own cell's clean slab.", "No barrier was sought between the gas and its adsorbed state."], "doubts": ["Some of these results are doubtful; see the notes after them."], "notes_on_the_results": {"doubts": ["Al(C2H5)2(EtCp)* has a ring that lies on the slab, and holds its Al by only one carbon, so it's well on the way to splitting."]}, "run_times": ["a search for a fragment's poses with the learned potential PET-MAD (143 atoms): 1,556 s on 16 vCPUs (AMD EPYC).", "a search for a step's saddles with the learned potential PET-MAD (143 atoms): 1,687 s on 16 vCPUs (AMD EPYC).", "rev-vdW-DF2 search for a saddle and its ends in our DFT code, with the learned potential PET-MAD choosing the steps (143 atoms): 2,736 s on 16 vCPUs (Intel Xeon).", "rev-vdW-DF2 relaxation of a slab in our DFT code (112 atoms): 81 s on 16 vCPUs (AMD EPYC).", "rev-vdW-DF2 single point on a slab in our DFT code, with a search for lower electronic states, 3 runs (112 to 143 atoms): 57 to 915 s each on 16 vCPUs (AMD EPYC, Intel Xeon).", "r²SCAN+rVV10 single point on a slab in our DFT code, with a search for lower electronic states, 2 runs (112 to 143 atoms): 245 to 387 s each on 16 vCPUs (AMD EPYC, Intel Xeon).", "optB88-vdW single point on a slab in our DFT code, with a search for lower electronic states, 2 runs (112 to 143 atoms): 75 to 82 s each on 16 vCPUs (AMD EPYC, Intel Xeon).", "RPBE single point on a slab in our DFT code, with a search for lower electronic states, 2 runs (112 to 143 atoms): 50 to 56 s each on 16 vCPUs (AMD EPYC, Intel Xeon).", "searches for saddles and their ends with a learned potential, and not DFT (143 atoms): 23 s on one shared H100.", "rev-vdW-DF2 force constants of an adsorbate by finite differences in our DFT code, 6 runs (143 atoms): 763 to 3,592 s each on 16 vCPUs (AMD EPYC, Intel Xeon)."]}